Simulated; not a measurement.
{"formula": "Nb4ZnGe", "space_group": "P4/mcc", "property": "electric field gradients and quadrupole couplings", "method": {"name": "r²SCAN", "program": "dft", "known_error": "In our tests on 74 crystals, 83 quadrupole couplings of various elements lay typically 10% from the measured ones, and within 25% four times in five, though small ones can be far off."}, "notes": ["The gradients are for atoms at rest. Vzz is the tensor's principal value of largest size. A coupling is the size of eQVzz/h, for the isotope's tabulated quadrupole moment Q (Stone, IAEA, INDC(NDS)-0833, 2021)."], "caution": "Some of these results are doubtful; see the notes after them.", "structure": {"cell": {"a": 6.242, "c": 5.193}, "sites": [["Nb", "8m", 0.1555, 0.3437, 0], ["Zn", "2a", 0, 0, 0.25], ["Ge", "2c", 0.5, 0.5, 0.25]], "relaxed_in": "r²SCAN", "starting_structure": "a calculated one from the Alexandria database"}, "values": {"sites": {"Nb": {"Vzz_1e21_V_per_m2": 3.42, "asymmetry": 0.81, "Vzz_axis": "at right angles to c", "isotope": "93Nb", "quadrupole_coupling_size_MHz": 26.4, "highest_NQR_line_MHz": 4.16}, "Zn": {"Vzz_1e21_V_per_m2": 2.55, "asymmetry": 0.0, "isotope": "67Zn", "quadrupole_coupling_size_MHz": 7.52, "highest_NQR_line_MHz": 2.26}, "Ge": {"Vzz_1e21_V_per_m2": 12.8, "asymmetry": 0.0, "isotope": "73Ge", "quadrupole_coupling_size_MHz": 60.7, "highest_NQR_line_MHz": 10.1}}}, "ground_state": {"method": "r²SCAN", "program": "dft", "energy_above_hull_meV_per_atom": 74, "magnetic_order": "none"}, "notes_on_the_results": {"notes": ["By Löwdin's projections, Nb's d orbitals hold 4.39 electrons, and dxy + dx²−y² − (dxz + dyz)/2 − dz² is 0.00, with z along the axis of Vzz. These counts move charge from anions to cations, so they compare only between sites with like neighbours, and to about 0.03 electron. A positive imbalance makes Vzz more positive, but uneven p orbitals, which aren't counted, often outweigh it.", "At Zn and Ge, a coarser mesh of k-points may change the gradient by up to a quarter, or by 0.04 × 10²¹ V/m² where it is small.", "Where the asymmetry is near 1, Vzz's sign and axis say little."]}, "run_times": {"this_property": ["r²SCAN single point with electric field gradients (12 atoms, 900 k-points): 11 s on 16 vCPUs (AMD EPYC).", "r²SCAN single point with electric field gradients (12 atoms, 432 k-points): 12 s on 4 vCPUs (AMD EPYC).", "r²SCAN single point (12 atoms, 432 k-points): 17 s on 4 vCPUs (AMD EPYC).", "Together these used 4.9 vCPU-minutes."]}}